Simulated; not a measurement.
{"formula": "CsHgScSe3", "space_group": "Cmcm", "property": "orbital make-up of the electronic states", "method": {"name": "r²SCAN+rVV10, with Löwdin's projections of the states", "program": "our DFT code", "known_error": "In our tests on 61 crystals, our DFT code and VASP agreed within 0.05 eV on a centre and 1 point on a share nine times in ten, but another choice of orbitals often changes a share by 10 to 60% of itself, and typically moves a centre by 0.1 eV, or by 0.3 for an early metal's d and 0.7 for a metal's p."}, "notes": ["Our DFT code projects the states on free atoms' orbitals, made orthogonal by Löwdin's method, and our own script averages over energy, so counts and shares are approximate.", "A shell's centre is the mean energy of the middle 80% of its filled states, over all its element's atoms, and its marks are the means around their 10% and 90% points. Its count includes its share of the bonds, so a formally empty shell has one too.", "Energies are from the valence-band top, and states are counted down to −17 eV. A shell may have gaps between its marks, so its centre is a mean and needn't be a level. Weight in a distant band can pull a mark far out, and the centre too.", "The shares of the highest filled and the lowest empty state are means over any states that are degenerate with them. Those within 0.3 eV can differ, since a flatter band nearby can outweigh that state.", "The rest of the states lies in shells that aren't named, such as most elements' outer s, or in no orbital, as between the atoms. At the lowest empty state it is so large that the named shells are a poor description. Most metals' empty p shells aren't projected on, so their neighbours' counts and shares take in part of that weight.", "The empty d shell of Cs isn't projected on, so the other atoms' shares take in part of that weight.", "The d shell of Sc is wide enough to take in part of the neighbours' states, so its weight in the filled states can be too high.", "These states are calculated without spin–orbit coupling, which would split Cs 5p, Hg 5d and Se 4p.", "The remaining notes are on the crystal's structure and ground state.", "The gap in r²SCAN+rVV10 is typically 20 to 30% too narrow, by our tests."], "values": {"filled_shells": {"Cs 5p": {"electrons_per_atom": 6.0, "centre_eV": -8.53, "lower_mark_eV": -8.9, "upper_mark_eV": -8.1}, "Hg 5d": {"electrons_per_atom": 9.9, "centre_eV": -6.99, "lower_mark_eV": -7.2, "upper_mark_eV": -5.9}, "Sc 3d": {"electrons_per_atom": 1.6, "centre_eV": null, "lower_mark_eV": null, "upper_mark_eV": -1.2}, "Se 4p": {"electrons_per_atom": 4.9, "centre_eV": -2.15, "lower_mark_eV": -4.7, "upper_mark_eV": -0.8}}, "shares_within_0.3_eV_of_the_valence_band_top_percent": {"Se 4p": 91, "Hg 5d": 5, "Sc 3d": 2, "the rest": 2}, "shares_within_0.3_eV_of_the_conduction_band_bottom_percent": {"Sc 3d": 85, "Se 4p": 6, "the rest": 9}, "shares_of_the_highest_filled_state_percent": {"Se 4p": 94, "Hg 5d": 5, "the rest": 1}, "shares_of_the_lowest_empty_state_percent": {"Sc 3d": 43, "Se 4p": 14, "the rest": 42}}, "structure": {"cell": {"a": 4.077, "b": 15.929, "c": 10.739}, "sites": [["Cs", "4c", 0, 0.2551, 0.25], ["Hg", "4c", 0, 0.5521, 0.25], ["Sc", "4a", 0, 0, 0], ["Se", "4c", 0, 0.9417, 0.25], ["Se", "8f", 0, 0.3838, 0.5308]], "relaxed_in": "r²SCAN+rVV10", "starting_structure": "a calculated one from the Alexandria database"}, "ground_state": {"method": "r²SCAN+rVV10", "program": "our DFT code", "energy_above_hull_meV_per_atom": 40, "magnetic_order": "none"}, "notes_on_the_results": {"notes": ["Part of Sc 3d lies far down, among the s bands, which pull its lower mark down to −8.5 eV, and can pull its centre too, which comes out at −2.47 eV, so neither is given as a value.", "The highest energy at which Cs 5p holds most of the states is −8.15 eV, and the next band begins 0.85 eV above that."]}, "run_times": {"this_property": ["Our DFT code, r²SCAN+rVV10 single point with density of states (12 atoms, 147 k-points, 1,176-point k-mesh for the density of states): 60 s on 16 vCPUs (Intel Xeon)."]}}